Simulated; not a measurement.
{"stack_from_the_bottom_up": "Cu(111) | about 3 S atoms per nm² | Cu(111)", "subject": "The electrical resistance and the adhesion of a join that holds foreign atoms, such as an etch, a precursor or the air leaves, as at the floor of a via in a chip's wiring.", "series": ["Conductors on both sides of about 3 S atoms per nm² (what changes is the conductor)", "S between two crystals of Cu(111) (what changes is its amount)", "About 3 foreign atoms per nm² between two crystals of Cu(111) (what changes is their element)"], "method": {"structure": "Plane-wave PAW r²SCAN in our DFT code, at 0 K, with a smooth cutoff centred on 450 eV and no spin–orbit coupling. The slab has 120 atoms and 66 Å², with vacuum beyond it and a dipole correction. Its crystals share one plane lattice, at which each bulk was relaxed along the normal. Each lead's outer planes keep that bulk's spacing, and the upper ones move as one block. The rest was relaxed with 12 k-points in the plane and 0.2 eV of Gaussian smearing, without spin.", "search": "The learned potentials PET-MAD-XS and PET-MAD proposed forms, in 1,305 relaxations and short anneals. Those varied each crystal's translation and twin, the foreign atoms' places, and the number of each lead's atoms at its face (by whole formula units), which come from or go to its bulk. 3 of 4 independent searches ended within 0.01 J/m² of PET-MAD's lowest. r²SCAN relaxed 15 forms, and the lowest that kept both leads' crystals whole is given, whose start PET-MAD had put 0.04 J/m² over its own. The faces, their orientation and the repeat were chosen, and the foreign atoms were kept at the join and from forming a gas's molecules, so their loss wasn't tried.", "resistance": "Landauer transmission at zero bias between two semi-infinite perfect crystals, from plane-wave PAW DFT in our DFT code, in r²SCAN, PBEsol and LAK (the meta-GGA of Lebeda, Aschebrock and Kümmel), all on one structure. The junction's potential comes from a slab of 240 atoms, with about 15 Å or more of each crystal, k-points that span 38 Å or more, a Gaussian smearing of 0.1 eV and no search for lower electronic states. Each crystal's potential comes from a bulk run of its own. The plane waves fade out smoothly around 450 eV in r²SCAN, 360 eV in PBEsol and 570 eV in LAK. The conductance per area, G, is averaged over the electrons' energies at 300 K, with the atoms at rest, and is summed over 74 inequivalent k-points in r²SCAN, on a fixed mesh of 12×12. With G₁ and G₂ the perfect crystals' ballistic conductances, the specific resistance is 1/G − (1/G₁ + 1/G₂)/2, a formula that takes the arriving electrons' directions to be randomised. 1 fΩ m² is 10⁻¹⁵ Ω m².", "adhesion": "The work of separation is the least that was found for a cut at the join, with the foreign atoms free to take any place on either face, so a fast crack may need more. The leads' atoms only relax after each such move, though that can rebuild a face. None comes from or goes to the bulk on parting, so the faces keep any vacancies of the join. The potentials relaxed 819 partings, and r²SCAN their best 6. Those came from two independent searches, whose works agreed within 0.01 J/m². They tried other places for the foreign atoms only in cuts that ran among them or within about a plane of the nearest, though then from any depth, and only relaxed the other cuts. Each half keeps the stack's plane lattice, and was shaken and relaxed by r²SCAN, with no other search for reconstructions. The energies are single points with 28 k-points and 0.15 eV of smearing, extrapolated to none, each with a search for lower electronic states, which tries other magnetic orders in r²SCAN only. PBEsol and RPBE use r²SCAN's structures, scaled evenly to their own mean volume of the two leads."}, "checks_and_errors": {"resistance": "This method missed its lab check. On sharp joins of 27 pairs of elemental metals, the main method differed from the resistances measured in cold, mostly sputtered multilayers by a factor of 1.8 on average, with 16 too high, and several off by over threefold. A magnet counted by a quarter of the sum of its two spins' resistances. Without the 4 pairs that mix most in those samples the mean factor was 1.6. Where two pairs' measurements differ by over 75%, it ordered them rightly 83% of the time. Through a layer of h-BN it was many orders of magnitude under the one measurement, whose transferred sheet may not have been in clean contact. We found no usable measurement for a conducting liner, a residue or a compound's join. As a second code, SIESTA with TBtrans repeated 88 of our smaller junctions in PBEsol, on the same structures and by the same formula. Of those, 53 had a liner or residue, and 81 were drawn at random. It gave no result on 2 more. It hadn't finished 2 more. Our DFT code's whole resistance differed from SIESTA's by a median 1.9%, and by at most 17%.", "adhesion": "Works of adhesion missed our lab check, on 12 similar pairs, nearly all with Cu. Clean cells at 0 K differed from the measurements, most of which were made hot, by 99% of their size on average (10 too high).", "our_tests_of_these_stacks": "In 12 stacks, longer leads with refined k-points moved the resistance by under 4%, but by 9% through graphene. In eight, denser k-points moved the work by under 1%. The structure is far less sure. Nearly tied forms have differed twofold in resistance. In ten such joins a repeat of 1.6 to 2 times the area, with nearly the same amount, changed the resistance by a median 11% and by up to 33%. It changed the work by a median 11% and by up to 43%, except that the weakest join's doubled. Those changes include any misses of the searches. In 12 drawn at random, a search of twice the effort from another seed ended over 0.01 J/m² lower twice and higher twice, by up to 0.09 J/m² (about 4% of a typical work). ", "limits": "A join with foreign atoms is in the lowest form that was found with the conductors' faces free to rearrange, and not as a process would leave it. Leads of one conductor are aligned or twinned, so their clean join has no ordinary grain boundary and little or no resistance, whereas two conductors' has its own. The repeat is too small for wide islands. Semilocal functionals can make an oxide or a halide conduct too well."}, "layers_in_r²SCAN": {"lower Cu": {"crystal": "fcc", "surface_cells": 12, "principal_strains_in_the_plane_percent": [0.0, 0.0], "strain_along_the_normal_percent": 0.0}, "S": {"atoms": {"S": 2}, "atoms_per_nm2": 3.0, "range_of_their_heights_A": 0.01}, "upper Cu": {"crystal": "fcc", "surface_cells": 12, "principal_strains_in_the_plane_percent": [0.0, 0.0], "strain_along_the_normal_percent": 0.0, "least_angle_between_its_closest_rows_and_those_of_the_crystal_below_deg": 0, "orientation": "the lower lead's, turned by 180° about the normal"}, "the_conductor's_atoms_at_the_join_beyond_two_perfect_faces": -2}, "resistance": {"by_method": {"r²SCAN": {"specific_resistance_fOhm_m2": 0.377, "conductance_per_fOhm_m2": 0.7853, "perfect_crystal's_ballistic_conductance_per_fOhm_m2": 1.12, "percent_of_channels_reflected": 29.6, "change_in_the_resistance_on_every_other_k_point_percent": 3.4}, "PBEsol": {"specific_resistance_fOhm_m2": 0.358, "conductance_per_fOhm_m2": 0.7967, "perfect_crystal's_ballistic_conductance_per_fOhm_m2": 1.11, "percent_of_channels_reflected": 28.5, "change_in_the_resistance_on_every_other_k_point_percent": 3.8}, "LAK": {"specific_resistance_fOhm_m2": 0.395, "conductance_per_fOhm_m2": 0.7751, "perfect_crystal's_ballistic_conductance_per_fOhm_m2": 1.12, "percent_of_channels_reflected": 30.6, "change_in_the_resistance_on_every_other_k_point_percent": 2.2}}, "range_across_methods_as_percent_of_their_mean": 9.8, "what_it_adds_to_a_via_of_10_by_10_nm_in_r²SCAN_ohm": 3.77}, "adhesion": {"the weakest cut": {"work_of_separation_J_m2": {"r²SCAN": 2.39, "PBEsol": 2.62, "RPBE": 1.65}, "S_atoms_on_each_half": {"lower": 2, "upper": 0}, "outer_layers_of_each_relaxed_half_ending_at_its_face": {"lower": "12 Cu / 10 Cu + 2 S", "upper": "12 Cu / 12 Cu / 12 Cu"}, "work_functions_of_the_parted_faces_in_r²SCAN_eV": {"lower half": 4.76, "upper half": 4.85}}}, "other_low_forms": [{"upper_lead's_orientation": "turned by 180° about the normal from the given form's", "r²SCAN_energy_over_the_given_form_J_m2": 0.002, "r²SCAN_specific_resistance_fOhm_m2": 0.375}, {"r²SCAN_energy_over_the_given_form_J_m2": 0.003, "r²SCAN_specific_resistance_fOhm_m2": 0.385}], "bonds_and_charges_in_r²SCAN": {"S": {"its_atoms": {"S": {"atoms": 2, "mean_bader_charge_e": -0.76}}, "their_neighbours": {"S-S": {"shortest_A": 3.09}, "S-Cu": {"shortest_A": 2.32, "within_2.84_A": {"for_each_atom": 11.0, "mean_A": 2.56}}}, "the_leads'_atoms_that_it_touches_beyond_that_range": {"Cu": {"atoms": 18, "mean_bader_charge_e": 0.08}}}, "the leads' deeper relaxed planes": {"lower Cu": {"Cu": {"atoms": 19, "mean_bader_charge_e": 0.0}}, "upper Cu": {"Cu": {"atoms": 24, "mean_bader_charge_e": 0.0}}}, "net_bader_charge_e_per_nm2": {"S": -2.3}}, "notes": ["From the bottom up, the repeat's layers of atoms around the S are 12 Cu / 12 Cu / 10 Cu + 2 S / 12 Cu / 12 Cu, with 2.1, 2.1, 2.1 and 2.1 Å between their mean heights. The plane there that the fewest bonds between the leads' atoms cross has 83% as many as in the lower crystal, counting a bond as fading from 2.6 to 2.91 Å."], "structure": {"about": "The relaxed slab. Its first 24 atoms and its next 24 are perfect crystal, which the lower and the upper lead continue.", "cell_A": [[8.7585, 0.0, 0.0], [-4.3793, 7.5851, 0.0], [0.0, 0.0, 32.0]], "atoms_A": [["Cu", -2.92, 5.057, 8.564], ["Cu", 1.46, 0.0, 8.564], ["Cu", 1.46, 2.528, 8.564], ["Cu", 1.46, 5.057, 8.564], ["Cu", 5.839, 0.0, 8.564], ["Cu", 5.839, 2.528, 8.564], ["Cu", -0.73, 3.793, 8.564], ["Cu", -0.73, 6.321, 8.564], ["Cu", 3.649, 1.264, 8.564], ["Cu", 3.649, 3.793, 8.564], ["Cu", 3.649, 6.321, 8.564], ["Cu", -0.73, 1.264, 8.564], ["Cu", -3.649, 6.321, 6.5], ["Cu", 0.73, 1.264, 6.5], ["Cu", 0.73, 3.793, 6.5], ["Cu", 0.73, 6.321, 6.5], ["Cu", 5.109, 1.264, 6.5], ["Cu", 5.109, 3.793, 6.5], ["Cu", -1.46, 5.057, 6.5], ["Cu", 2.92, 0.0, 6.5], ["Cu", 2.92, 2.528, 6.5], ["Cu", 2.92, 5.057, 6.5], ["Cu", 7.299, 0.0, 6.5], ["Cu", -1.46, 2.528, 6.5], ["Cu", 6.556, 1.292, 23.084], ["Cu", 2.177, 6.349, 23.084], ["Cu", 2.177, 3.82, 23.084], ["Cu", 2.177, 1.292, 23.084], ["Cu", -2.202, 6.349, 23.084], ["Cu", -2.202, 3.82, 23.084], ["Cu", 4.367, 2.556, 23.084], ["Cu", 4.367, 0.028, 23.084], ["Cu", -0.012, 5.085, 23.084], ["Cu", -0.012, 2.556, 23.084], ["Cu", -0.012, 0.028, 23.084], ["Cu", 4.367, 5.085, 23.084], ["Cu", 5.827, 2.556, 25.148], ["Cu", 5.827, 0.028, 25.148], ["Cu", 1.447, 5.085, 25.148], ["Cu", 1.447, 2.556, 25.148], ["Cu", 1.447, 0.028, 25.148], ["Cu", -2.932, 5.085, 25.148], ["Cu", 3.637, 3.82, 25.148], ["Cu", 3.637, 1.292, 25.148], ["Cu", -0.742, 6.349, 25.148], ["Cu", -0.742, 3.82, 25.148], ["Cu", -0.742, 1.292, 25.148], ["Cu", 3.637, 6.349, 25.148], ["Cu", 1.528, 2.578, 14.786], ["Cu", -0.735, 3.834, 14.786], ["Cu", -0.793, 6.301, 14.786], ["Cu", 3.636, 1.297, 14.789], ["Cu", 3.661, 3.811, 14.785], ["Cu", 3.662, 6.318, 14.782], ["Cu", 1.477, 0.0, 14.786], ["Cu", 1.47, 5.049, 14.781], ["Cu", 5.832, 2.562, 14.789], ["Cu", -2.925, 5.068, 14.785], ["Cu", -1.451, 2.545, 12.674], ["Cu", -1.45, 5.057, 12.69], ["Cu", 2.899, 0.004, 12.677], ["Cu", 2.935, 2.532, 12.691], ["Cu", 2.951, 5.052, 12.688], ["Cu", 2.939, 7.574, 12.654], ["Cu", 0.747, 1.269, 12.667], ["Cu", 0.756, 3.821, 12.675], ["Cu", 0.736, 6.319, 12.663], ["Cu", 5.11, 1.275, 12.673], ["Cu", 5.129, 3.779, 12.7], ["Cu", -3.639, 6.305, 12.691], ["Cu", -2.182, 3.796, 10.623], ["Cu", -2.186, 6.32, 10.622], ["Cu", 2.194, 1.272, 10.621], ["Cu", 2.201, 3.796, 10.621], ["Cu", 2.196, 6.318, 10.618], ["Cu", 6.576, 1.265, 10.626], ["Cu", 0.009, 2.535, 10.622], ["Cu", 0.004, 5.062, 10.62], ["Cu", 4.379, 0.003, 10.622], ["Cu", 4.385, 2.53, 10.624], ["Cu", 4.392, 5.051, 10.623], ["Cu", 0.012, 0.0, 10.622], ["Cu", 4.37, 5.094, 16.875], ["Cu", 4.377, 2.574, 16.889], ["Cu", 4.367, 0.024, 16.918], ["Cu", -0.018, 5.056, 16.901], ["Cu", 0.004, 2.562, 16.92], ["Cu", 0.01, 0.015, 16.906], ["Cu", 2.189, 6.328, 16.905], ["Cu", 2.191, 3.82, 16.884], ["Cu", 2.216, 1.288, 16.902], ["Cu", -2.196, 6.343, 16.884], ["Cu", -2.211, 3.827, 16.888], ["Cu", 6.56, 1.298, 16.92], ["Cu", 3.646, 6.351, 18.955], ["Cu", 3.647, 3.827, 18.964], ["Cu", 3.655, 1.296, 18.967], ["Cu", -0.732, 6.346, 18.958], ["Cu", -0.739, 3.815, 18.968], ["Cu", -0.73, 1.287, 18.96], ["Cu", 5.839, 0.024, 18.96], ["Cu", 1.453, 5.081, 18.961], ["Cu", 1.461, 2.555, 18.958], ["Cu", 1.462, 0.03, 18.961], ["Cu", -2.927, 5.087, 18.963], ["Cu", 5.835, 2.558, 18.957], ["Cu", 7.291, 0.028, 21.027], ["Cu", 2.913, 5.087, 21.025], ["Cu", 2.91, 2.556, 21.024], ["Cu", 2.911, 0.029, 21.026], ["Cu", -1.466, 5.087, 21.024], ["Cu", -1.468, 2.554, 21.028], ["Cu", 5.105, 1.292, 21.028], ["Cu", 0.722, 6.35, 21.027], ["Cu", 0.723, 3.821, 21.025], ["Cu", 0.721, 1.292, 21.027], ["Cu", -3.66, 6.35, 21.025], ["Cu", 5.103, 3.818, 21.025], ["S", 1.217, 7.457, 14.803], ["S", -0.493, 1.436, 14.808]]}, "run_times": ["r²SCAN relaxation of a bulk crystal, in our DFT code (1 atoms): 5 s on 8 vCPUs (AMD EPYC).", "r²SCAN relaxation of the bulk crystals on their common plane lattice, in our DFT code (1 atoms): 6 s on 8 vCPUs (AMD EPYC).", "search for the stack's forms with the learned potentials PET-MAD-XS and PET-MAD, 4 runs (120 atoms): 1,605 to 3,684 s each on 16 vCPUs (AMD EPYC).", "r²SCAN relaxation of the stack, in our DFT code, 15 runs (118 to 121 atoms): 252 to 786 s each on 16 vCPUs (AMD EPYC, Intel Xeon).", "r²SCAN single point of a strained bulk crystal, in our DFT code (1 atoms): 15 s on 8 vCPUs (AMD EPYC).", "r²SCAN single point, in our DFT code, 3 runs (120 atoms): 610 to 1,743 s each on 32 vCPUs (AMD EPYC, Intel Xeon).", "search for the weakest cut with the learned potentials PET-MAD-XS and PET-MAD, 2 runs (120 atoms): 145 to 164 s each on 16 vCPUs (AMD EPYC).", "r²SCAN relaxation of one of the parted halves, in our DFT code, 12 runs (48 to 72 atoms): 51 to 161 s each on 16 vCPUs (AMD EPYC, Intel Xeon).", "r²SCAN single point, in our DFT code, 2 runs (60 atoms): 598 to 1,013 s each on 16 vCPUs (AMD EPYC, Intel Xeon).", "PBEsol relaxation of a bulk crystal, in our DFT code (1 atoms): 5 s on 8 vCPUs (AMD EPYC).", "PBEsol single point, in our DFT code, 2 runs (60 atoms): 420 to 746 s each on 16 vCPUs (Intel Xeon, Intel Xeon Platinum 8259CL).", "RPBE relaxation of a bulk crystal, in our DFT code (1 atoms): 5 s on 8 vCPUs (AMD EPYC).", "RPBE single point, in our DFT code, 2 runs (60 atoms): 304 to 362 s each on 16 vCPUs (AMD EPYC).", "PBEsol single point, in our DFT code (120 atoms): 25 s on one H100.", "RPBE single point, in our DFT code (120 atoms): 25 s on one H100.", "r²SCAN transmission in our DFT code, 3 runs (240 atoms): 1,302 to 2,639 s each on 32 vCPUs (AMD EPYC, Intel Xeon).", "PBEsol transmission in our DFT code (240 atoms): 862 s on 32 vCPUs (AMD EPYC).", "LAK transmission in our DFT code (240 atoms): 2,426 s on 32 vCPUs (AMD EPYC)."]}